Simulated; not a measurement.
{"formula": "MgHg2Se3", "space_group": "Imm2", "property": "point defect", "of": {"defect": "Al on Mg's site"}, "method": {"name": "HSE06 supercell at one k-point, with the atoms held where r²SCAN+rVV10 left them after a search in PBEsol, and corrected for its size", "program": "VASP 6.6.1, with our DFT code for the band gap and the permittivities, and pydefect 0.10.1 for the correction"}, "notes": ["Only the nearest neighbours are listed, so longer bonds may be left out.", "A shallow level's depth isn't the hybrid's own, since the model takes its mass and permittivity from the study in r²SCAN."], "caution": "Some of these results are doubtful; see the notes after them.", "values": {"host_band_gap_eV": 0.97, "stable_charges": [1, 0], "transition_levels": [{"charges": "+1/0", "above_valence_band_eV": 0.97, "below_conduction_band_eV": 0.0, "kind": "shallow donor"}]}, "structure": {"cell": {"a": 4.314, "b": 12.865, "c": 6.041}, "sites": [["Mg", "2a", 0, 0, 0], ["Hg", "4d", 0, 0.3343, 0.0058], ["Se", "2b", 0, 0.5, 0.2712], ["Se", "4d", 0, 0.1619, 0.2479]], "relaxed_in": "r²SCAN+rVV10", "starting_structure": "a calculated one from the Alexandria database"}, "ground_state": {"method": "r²SCAN+rVV10", "program": "our DFT code", "energy_above_hull_meV_per_atom": 36, "magnetic_order": "none"}, "notes_on_the_results": {"notes": ["Charges from +1 to −1 were calculated, in a supercell of 48 atoms whose images lie 10.5 Å apart. There, at one mean-value k-point, away from Γ, VASP relaxed ten defect structures with PBEsol, and then, with r²SCAN+rVV10, the best at each charge that the defect held. A relaxation stops, often at its first step in the second functional, once it is predicted to gain under 4 meV more in the first or 8 meV in the second, and that gain is counted. One that runs out of steps may have up to 50 meV left. The size correction (after Kumagai and Oba) uses a static permittivity of 14.3 to 16.9 by axis, from our DFT code's perturbation theory with r²SCAN. That functional gives this crystal a direct gap of only 0.53 eV, so the permittivity is a rough one, from a coarse k-mesh that avoids the points of high symmetry.", "VASP then ran HSE06 on two of the defect's structures and on the perfect cell, with the atoms held. Those are the states that were stable in r²SCAN or might become so, and the hybrid hasn't tested any other charge. The valence-band top is the perfect cell's highest level, moved by r²SCAN's step from its k-point to the true top, and the gap of 1.0 eV is HSE06's by our DFT code. These values leave out spin–orbit coupling, which narrows the ground state's gap by 0.08 eV.", "As the Fermi level rises through the gap, the defect's charge goes from +1 to 0. (+1/0) is shallow: no deeper state of its electron was found, and a hydrogen-like model with a calculated band mass of 0.091 free-electron masses binds it by under 0.01 eV. No negative state was found to be stable in the gap.", "Counting from the valence-band top, the study from r²SCAN+rVV10's energies, in the same gap, has (+1/0) shallow, under 0.01 eV from the conduction-band bottom by a hydrogen-like model.", "At a charge of +1, it has 4 Se at 2.42 Å, where Mg had 4 Se at 2.56 Å.", "In HSE06 some of the charge is in a band at a charge of 0, so that state is left out.", "At a charge of −1 the extra electrons spread widely from each of the search's usual starting structures that settled in PBEsol, whose conduction band lies too low. So four distorted starting structures were relaxed again at a k-point where that band lies 0.49 eV higher. None gave a settled structure with those electrons localised in the gap. A DX centre isn't ruled out.", "These further numbers aren't settled. A state at a charge of 0 isn't counted, since some of the charge is in a band. If it is counted, then by HSE06's own states, at +1 and 0, (+1/0) lies 0.94 eV inside the conduction band. The energy of so spread an electron depends on the cell. At its one k-point, the perfect crystal's lowest empty level lies 1.20 eV above the conduction-band bottom, and the electron gains up to 0.10 eV by exchange with itself.", "The remaining notes are on the crystal's structure and ground state.", "In r²SCAN+rVV10, a gap as narrow as this crystal's is often half the real one, or less."], "on_the_method": {"known_error": "Twenty donors' levels were 0.13 eV from measured ones on average, but the eight deeper than 0.1 eV were 0.3 off and the worst 1.2."}}, "run_times": {"this_property": ["Our DFT code, r²SCAN single point, 2 runs (6 atoms): 7 s (72 k-points) and 12 s (240 k-points) on 4 vCPUs (Intel Xeon 6975P-C).", "Our DFT code, r²SCAN single point with band energies, 2 runs (6 atoms, 135 k-points): 13 s (bands at 4 k-points) and 34 s (bands at 136 k-points) on 4 vCPUs.", "Our DFT code, HSE06 single point (6 atoms, 135 k-points): 59 s on 16 vCPUs (AMD EPYC).", "Our DFT code, r²SCAN single point with band energies (6 atoms, 135 k-points, bands at 4 k-points): 7 s on 4 vCPUs (AMD EPYC).", "Our DFT code, r²SCAN DFPT permittivity and Born charges with their ground state (6 atoms, 48 k-points): 3.3 min on 4 vCPUs (Intel Xeon 6975P-C).", "Our DFT code, r²SCAN DFPT Γ-point phonons with their ground state (6 atoms, 48 k-points): 7.2 min on 4 vCPUs (AMD EPYC).", "pydefect, finite-size charge corrections, 10 runs: 2 to 3 s each on 4 vCPUs (AMD EPYC), summing to 25 s.", "Its runs, timed or not, include those on the perfect crystal, and the semilocal search for the defect's structures."]}}